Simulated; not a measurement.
{"formula": "Ni3Pt", "space_group": "I4/mmm", "property": "core-level shift in X-ray photoemission", "of": {"line": "Ni 2p", "reference": "NiAl, in space group 221"}, "method": {"name": "r²SCAN without spin–orbit coupling, with a core electron lifted to the Fermi level on one atom in a supercell of 64 atoms, and the valence electrons relaxed (ΔSCF). Our own script subtracts the reference crystal's result", "program": "VASP 6.6.1", "known_error": "Our only tests on magnets were ten lines of Fe, Co, Ni, NiO, Co₃Sn₂S₂, CuBi₂O₄ and VN (to which r²SCAN gives moments), of which divalent Cu's lay 1.5 eV below the measured one, and the others from 0.7 below to 0.4 above, while in ionic oxides without moments most lines were about 1 eV too high."}, "notes": ["The sites of Ni are numbered as the structure lists them, and a value without a site is the mean over its atoms.", "A positive shift is a higher binding energy than the reference's. The initial-state part is from the level's depth in the ground state, and the screening part is positive where the hole is screened less well than in the reference. Satellites, vibrations and surfaces are left out.", "The level's depth is from the crystal's own cell, and the screening part from two runs of the supercell with the same settings, with the hole and without. There the hole's atom is a species of its own, and the others may have softer PAW files.", "The reference was calculated at its measured structure.", "The remaining notes are on the crystal's structure and ground state.", "r²SCAN can give a metal moments that are too large, or that the real one lacks, and can choose the wrong order."], "structure": {"cell": {"a": 3.629, "c": 7.211}, "sites": [["Ni", "2a", 0, 0, 0], ["Ni", "4d", 0, 0.5, 0.25], ["Pt", "2b", 0, 0, 0.5]], "relaxed_in": "r²SCAN", "starting_structure": "a calculated one from the Materials Project"}, "values": {"binding_energy_from_the_fermi_level_eV": 852.0, "binding_energy_shift_eV": -0.8, "initial_state_part_eV": 0.06, "screening_part_eV": -0.86, "binding_energy_from_the_fermi_level_by_site_eV": {"Ni1": 851.98, "Ni2": 852.02}, "binding_energy_shift_by_site_eV": {"Ni1": -0.82, "Ni2": -0.78}, "initial_state_part_by_site_eV": {"Ni1": -0.02, "Ni2": 0.1}, "screening_part_by_site_eV": {"Ni1": -0.8, "Ni2": -0.88}, "counted_from": "the Fermi level", "reference_counted_from": "the Fermi level"}, "ground_state": {"method": "r²SCAN", "program": "our DFT code", "energy_above_hull_meV_per_atom": 0, "magnetic_order": "ferromagnetic"}, "notes_on_the_results": {"notes": ["The spins were started in the crystal's ferromagnetic order. The reference, NiAl, is calculated with no moments allowed, so any shift includes what the moments themselves do. The calculated moment on Ni, if it is real, would split the line into a multiplet. That is left out, since the level is averaged over both spins, so a spectrum's tallest peak may lie elsewhere. The hole changes its atom's valence moment from 0.9 to 0.0 μB at Ni1 and from 0.9 to 0.0 μB at Ni2. A real line then has satellites, and this is the energy of its best screened part."]}, "run_times": {"this_property": ["VASP, r²SCAN ground state with its core levels, 2 runs: 33 s (2 atoms, 8,788 k-points) and 4.6 min (4 atoms, 4,500 k-points, spin-polarised) on 16 vCPUs (Intel Xeon).", "VASP, r²SCAN ΔSCF core-level binding energy from a ground state and a core-hole run, 3 runs: from 3.7 min (32 atoms, 4×4×4 k-mesh) to 2.0 h (64 atoms, 3×3×3 k-mesh, spin-polarised) on 16 vCPUs (AMD EPYC), summing to 2.7 h.", "Together these used 45 vCPU-hours.", "Its runs, timed or not, include those on its reference."]}}